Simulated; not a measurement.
{"step": "CH3CO* → CH2CO* + H*", "face": "Ir(211)", "about": "Part of a network of reactions for the thermal atomic layer deposition of Ir on itself. The slab was cut from the crystal at rev-vdW-DF2's lattice (a = 3.859 Å), and is 8.5 Å thick, with its lowest 50% of atoms held. It has (111) terraces three atoms wide, between (100) steps. In rev-vdW-DF2's tests of this slab with Cl, CO and an adatom, a finer k-mesh than the energies' moved an energy of adsorption by up to 0.008 eV (0.4%), a wider cell (where the site was the same) by 0.009 eV (0.5%), and more held layers by 0.02 eV (1.2%), where the percentages are of those energies' mean size.", "method": "Plane-wave PAW DFT in our DFT code. rev-vdW-DF2 made the structures and vibrations, from starts that learned potentials proposed, and r²SCAN+rVV10, optB88-vdW and RPBE are single points on those structures. optB88-vdW is close kin to rev-vdW-DF2, so their agreement shows little, and RPBE has no dispersion, so it binds large fragments too weakly. A star marks what is adsorbed. Each fragment is alone in its cell on a clean face, where a film that grows is crowded and rough. Energies are electronic, with no zero-point energy unless they say so. The slab is Ir72, with its lowest 36 atoms held, in a cell of 1.09 nm² by 25 Å, with a dipole correction. Its k-mesh is 2×2 shifted for structures and 3×3 shifted for energies, which are extrapolated from a Gaussian smearing of 0.2 eV. Each energy had a search for lower electronic states. rev-vdW-DF2's also tested for a magnet, and the other methods have spin only where it found one. Wavenumbers are with the slab held still, so by the reduced mass the stretch of a bond to one of its atoms is too low, by up to about half where that atom is much the lighter. Reactants and products are each at their lowest found, and apart, from runs that aren't among those timed here. Atoms count as bonded within 1.22 times the sum of their covalent radii plus 0.1 Å, and hollows of different stacking aren't told apart.", "search": "The learned potential PET-MAD began 18 scans and 40 guesses with the bonds half made, and refined the lowest, which it also tried at 24 other places. Another learned potential climbed from 32 copies of the lowest tops. DFT tried 4 of the lowest paths, and a lower one may exist. Moves between sites and conformers are taken to be faster than the step. One calculator jumped between all these structures, which is the likely cause of any warning on its trajectory's energy.", "known_errors": ["Against 15 barriers of small molecules on Ru, Rh, Ir and NiAl, derived from measurements (three are those of functionals that match molecular beams, one of them RPBE), the mean absolute error was 0.41 eV (46% of the mean size) in rev-vdW-DF2, 0.50 (55%) in r²SCAN+rVV10, 0.35 (39%) in optB88-vdW and 0.16 (18%) in RPBE. On average rev-vdW-DF2 put the 7 from the gas 0.56 eV (77%) too low, the 5 splittings on the surface 0.29 eV (31%) too low and the 3 recombinations 0.28 eV (22%) too high. In rev-vdW-DF2, 29 differences between them of over 0.2 eV (0.87 on average) were 58% off, and 86% had the right sign. So rev-vdW-DF2 missed our pass mark (0.2 eV and 25%, with differences under 50% off and 85% right in sign). RPBE met it. Trends between faces are barely tested. No measured case had a halogen, a precursor or a large ligand, or was on Mo or a silicide.", "A random 162 steps were searched again on PET-MAD alone, about three times as hard and from another seed. In rev-vdW-DF2 its top was over 0.1 eV lower (about 14% of a typical barrier) in 24, and that much higher in 11. Only 10 of the lower ones were converged saddles that lead to the products, and those were at most 0.5 eV lower.", "As a test of the program alone, VASP made r²SCAN+rVV10 single points on the same structures for 1099 steps of smaller fragments without spin. Its barriers differed from our DFT code's by a mean 0.004 eV (0.6% of their mean size), and by at most 0.03."], "outcome": "The top is a saddle that was converged on DFT's forces, with a negative curvature along its mode. DFT relaxations from its two sides gave the structures before and after it. Those could stop at 0.05 eV/Å, so either may be a shelf and no true minimum.", "top_above_the_reactants_eV": {"rev-vdW-DF2": 1.0, "r²SCAN+rVV10": 0.93, "optB88-vdW": 1.11, "RPBE": 1.13, "range": "0.20 eV, 19% of their mean size (0.18 eV without RPBE)"}, "reaction_energy_eV": {"rev-vdW-DF2": 0.04, "r²SCAN+rVV10": 0.0, "optB88-vdW": 0.1, "RPBE": 0.13, "range": "0.13 eV, of values near zero (0.10 eV without RPBE)", "signs": "too near zero to tell"}, "rates": {"about": "By transition-state theory, at kT/h over the highest in free energy of the top and the two sides, with no tunnelling, diffusion or count of equivalent paths. Where two fragments meet, a constant is per site, and is to be multiplied by both coverages. The adsorbate's atoms vibrate harmonically on a rigid slab, with imaginary modes and those under 50 cm⁻¹ raised to that, which understates the entropy of what is loosely bound.", "°C": [200, 300, 400], "forward": {"rev-vdW-DF2_zero_point_change_to_the_top_eV": -0.17, "rev-vdW-DF2_prefactor_over_the_top_at_300_°C_per_s": "2.3e+12", "log10_rate_constant_per_s": {"rev-vdW-DF2": [3.5, 5.1, 6.2], "r²SCAN+rVV10": [4.3, 5.7, 6.8], "optB88-vdW": [2.3, 4.1, 5.4], "RPBE": [2.2, 4.0, 5.3], "range": [2.1, 1.7, 1.5], "range_without_RPBE": [2.0, 1.6, 1.4]}}, "backward": {"rev-vdW-DF2_zero_point_change_to_the_top_eV": -0.01, "rev-vdW-DF2_prefactor_over_the_top_at_300_°C_per_s": "3.0e+12", "log10_rate_constant_per_s": {"rev-vdW-DF2": [2.4, 4.1, 5.4], "r²SCAN+rVV10": [2.7, 4.4, 5.6], "optB88-vdW": [1.9, 3.7, 5.1], "RPBE": [2.0, 3.8, 5.1], "range": [0.8, 0.7, 0.5], "range_without_RPBE": [0.8, 0.7, 0.5]}}}, "in_rev-vdW-DF2": {"apart": {"CH3CO*": "C to 1 Ir; O to 1 Ir", "CH2CO*": "C to 1 Ir (×2)", "H*": "H to 2 Ir"}, "along_the_path": {"before": {"eV_against_the_top_on_the_structures_mesh": -1.0, "parting_C1–H3_Å": 1.09, "bonded": "C to 1 Ir; O to 1 Ir"}, "top": {"eV_against_the_top_on_the_structures_mesh": 0.0, "parting_C1–H3_Å": 1.49, "bonded": "C to 1 Ir (×2); H to 2 Ir; O to 1 Ir"}, "after": {"eV_against_the_top_on_the_structures_mesh": -0.86, "parting_C1–H3_Å": 2.48, "bonded": "C to 1 Ir (×2); H to 2 Ir"}}, "at_the_top": {"bonds_to_the_slab_Å": {"C1–Ir(s)": [2.27], "H3–Ir(s)": [1.84, 1.97], "C5–Ir(s)": [1.92], "O6–Ir(s)": [2.2]}, "own_bonds_Å": {"C1–H2": 1.09, "C1–H4": 1.1, "C1–C5": 1.46, "C5–O6": 1.25}, "bader_charge_e": -0.2, "bader_charges_e": {"C1": -0.07, "H2": 0.09, "H3": 0.01, "H4": 0.1, "C5": 0.71, "O6": -1.03}, "work_function_eV": {"clean": 5.53, "with_it": 4.99}, "d_band_centre_of_the_bonded_atoms_when_clean_eV": -1.9, "largest_move_of_a_slab_atom_Å": 0.18, "wavenumbers_cm-1": "868i 64 97 194 340 373 417 527 668 848 946 974 1005 1336 1372 1569 2985 3071", "structure_Å": "C1 0.00 0.00 2.30; H2 -0.07 -0.80 3.04; H3 0.71 -0.82 1.28; H4 0.80 0.73 2.48; C5 -1.25 0.52 1.77; O6 -2.22 1.22 2.13; Ir(s) -0.66 -0.33 0.15; Ir(s) 1.42 -2.15 0.00; Ir(s) -2.89 1.41 0.04"}}, "run_times": ["a search for a fragment's poses with the learned potential PET-MAD (78 atoms): 402 s on 16 vCPUs (AMD EPYC).", "a search for a step's saddles with the learned potential PET-MAD (78 atoms): 1,385 s on 16 vCPUs (AMD EPYC).", "rev-vdW-DF2 search for a saddle and its ends in our DFT code, with the learned potential PET-MAD choosing the steps, 2 runs (78 atoms): 1,106 to 1,409 s each on 16 vCPUs (AMD EPYC, Intel Xeon).", "rev-vdW-DF2 relaxation of a slab in our DFT code (72 atoms): 37 s on 16 vCPUs (AMD EPYC).", "rev-vdW-DF2 single point on a slab in our DFT code, with a search for lower electronic states, 3 runs (72 to 78 atoms): 23 to 536 s each on 16 vCPUs (AMD EPYC).", "r²SCAN+rVV10 single point on a slab in our DFT code, with a search for lower electronic states, 2 runs (72 to 78 atoms): 120 to 388 s each on 16 vCPUs (AMD EPYC, Intel Xeon).", "optB88-vdW single point on a slab in our DFT code, with a search for lower electronic states, 2 runs (72 to 78 atoms): 48 to 90 s each on 16 vCPUs (AMD EPYC, Intel Xeon).", "RPBE single point on a slab in our DFT code, with a search for lower electronic states, 2 runs (72 to 78 atoms): 37 to 60 s each on 16 vCPUs (AMD EPYC).", "searches for saddles and their ends with a learned potential, and not DFT (78 atoms): 7 s on one shared H100.", "rev-vdW-DF2 force constants of an adsorbate by finite differences in our DFT code (78 atoms): 648 s on 16 vCPUs (AMD EPYC)."]}